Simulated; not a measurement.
{"formula": "YAl3(BO3)4", "space_group": "R32", "property": "sound speeds, the Debye temperature, and rough estimates of the thermal conductivity", "method": {"name": "Christoffel's equation for sound, starting from the crystal as relaxed in r²SCAN+rVV10", "program": "dft", "run_in": "r²SCAN+rVV10", "by_quantity": ["Debye temperature, longitudinal speed of sound, transverse speed of sound: r²SCAN+rVV10, from the elastic constants"], "in_general": "The elastic constants, from strained cells in the ground state's own method, give the speeds and the Debye temperature. Cahill's model gives the conductivity of a glass, and Slack's formula a rough one for the crystal, with no scattering calculated and the anharmonicity guessed from Poisson's ratio. In our test on 51 measured crystals, with r²SCAN's elastic constants, Slack's was typically off by a factor of 2.6, either way. The ground state's own program gives the stresses. Our own scripts fit the elastic constants to them, and apply the published formulas."}, "structure": {"cell": {"a": 9.276, "c": 7.194}, "sites": [["Y", "3a", 0, 0, 0], ["Al", "9d", 0.4441, 0, 0], ["B", "3b", 0, 0, 0.5], ["B", "9e", 0.5572, 0, 0.5], ["O", "9e", 0.1489, 0, 0.5], ["O", "9e", 0.4087, 0, 0.5], ["O", "18f", 0.0334, 0.8162, 0.188]], "relaxed_in": "r²SCAN+rVV10", "starting_structure": "a calculated one from the Materials Project"}, "values": {"longitudinal_sound_speed_of_a_polycrystal_in_km/s": 9.38, "shear_sound_speed_of_a_polycrystal_in_km/s": 4.93, "Debye_mean_of_the_sound_speeds_in_km/s": 5.45, "highest_sound_speed_in_any_direction_in_km/s": 10.7, "lowest_sound_speed_in_any_direction_in_km/s": 3.98, "acoustic_impedance_of_a_polycrystal_in_MRayl": 35.3, "Debye_temperature_from_the_elastic_constants_in_K": 781, "least_lattice_thermal_conductivity_at_300_K_by_Cahill's_model_in_W/(m_K)": 1.64, "lattice_thermal_conductivity_at_300_K_by_Slack's_formula_in_W/(m_K)": 8.4}, "notes_on_the_results": {"notes": ["Sound, from the elastic constants by the DFT code's r²SCAN+rVV10: in a polycrystal 9.38 km/s lengthwise and 4.93 in shear, from a bulk modulus of 209 GPa, a shear modulus of 91.7 GPa and a density of 3.76 g/cm³. Its acoustic impedance is 35.3 MRayl.", "The three waves' speeds in km/s are 10.59, 5.64 and 3.98 along a; 8.60, 4.51 and 4.51 along c. Over all directions they range from 3.98 to 10.70.", "Debye temperature: 781 K, from a mean speed of 5.45 km/s, which is over the single crystal's directions and weights the slowest waves most.", "Cahill's model gives 1.64 W/(m K) at 300 K for the conductivity that its lattice would have as a glass, which is roughly the least that it could have.", "Slack's formula gives 8.4 W/(m K) at 300 K, for 20 atoms in the primitive cell and a Grüneisen parameter of 1.83, which is only guessed from Poisson's ratio, 0.31. No scattering of phonons was calculated."]}, "run_times": {"this_calculation": ["r²SCAN+rVV10 relaxation in a fixed cell for the elastic constants, 5 runs (20 atoms, 100 k-points): from 16 s (3 steps) to 50 s (7 steps) on 16 vCPUs (AMD EPYC), summing to 2.7 min."]}}